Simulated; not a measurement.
{"formula": "MgMnB2O5", "space_group": "P-1", "property": "Bader charges", "method": {"name": "r²SCAN+U (U = 1.7 eV on Mn), with Bader's analysis of the density", "program": "our DFT code", "known_error": "In our tests on over 100 crystals, our DFT code's and VASP's mean charges of an element differed by 0.01 e in the median, and by about 0.3 e at most, in perchlorates, where our DFT code's match a calculation with all the electrons."}, "notes": ["Sites are numbered by element in the order of the structure's list, and are given only where an element's atoms differ by 0.05 e or more.", "A Bader charge is not an oxidation state: in a salt it's usually smaller, and in an alloy it also counts how the atoms share the space.", "Our own script averages the atoms' charges, and gives any maximum of the density on a bond between two like atoms of a non-metal or metalloid to those atoms.", "The remaining notes are on the crystal's structure and ground state.", "In our tests on oxides of divalent Mn or Ni, the gap in r²SCAN with a U was mostly too narrow, by up to 1.8 eV.", "r²SCAN+U can choose the wrong magnetic order, or give one to a crystal that really has none."], "values": {"mean_charges_e": {"Mg": 1.77, "Mn": 1.57, "B": 2.42, "O": -1.64}, "charges_of_unlike_sites_e": {"O1": -1.63, "O2": -1.58, "O3": -1.64, "O4": -1.69, "O5": -1.65}, "mean_basin_volumes_Å3": {"Mg": 4.7, "Mn": 10.2, "B": 1.5, "O": 14.3}}, "structure": {"cell": {"a": 3.18, "b": 6.181, "c": 9.411, "alpha": 104.24, "beta": 89.98, "gamma": 92.13}, "sites": [["Mg", "2i", 0.2316, 0.3699, 0.0987], ["Mn", "2i", 0.2527, 0.7826, 0.6375], ["B", "2i", 0.3168, 0.3196, 0.6536], ["B", "2i", 0.3256, 0.8793, 0.165], ["O", "2i", 0.2117, 0.0905, 0.174], ["O", "2i", 0.2432, 0.2822, 0.5085], ["O", "2i", 0.2644, 0.52, 0.7512], ["O", "2i", 0.2645, 0.6953, 0.0519], ["O", "2i", 0.4681, 0.1407, 0.7044]], "relaxed_in": "r²SCAN+U (U = 1.7 eV on Mn)", "starting_structure": "a calculated one from the Materials Project"}, "ground_state": {"method": "r²SCAN+U", "program": "our DFT code", "energy_above_hull_meV_per_atom": 0, "magnetic_order": "antiferromagnetic"}, "run_times": {"this_property": ["Our DFT code, r²SCAN+U single point with Bader charges (36 atoms, 108 k-points, spin-polarised): 45 s on 16 vCPUs (AMD EPYC)."]}}